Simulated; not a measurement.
{"formula": "Y2(SO4)3", "space_group": "R-3c", "property": "orbital make-up of the electronic states", "method": {"name": "r²SCAN, with Löwdin's projections of the states", "program": "our DFT code", "known_error": "In our tests on 61 crystals, our DFT code and VASP agreed within 0.05 eV on a centre and 1 point on a share nine times in ten, but another choice of orbitals often changes a share by 10 to 60% of itself, and typically moves a centre by 0.1 eV, or by 0.3 for an early metal's d and 0.7 for a metal's p."}, "notes": ["Our DFT code projects the states on free atoms' orbitals, made orthogonal by Löwdin's method, and our own script averages over energy, so counts and shares are approximate.", "A shell's centre is the mean energy of the middle 80% of its filled states, over all its element's atoms, and its marks are the means around their 10% and 90% points. Its count includes its share of the bonds, so a formally empty shell has one too.", "What a shell has below the lowest energy that is counted, as in the 2s bands of N, O and F, is left out, so its count can be short.", "Energies are from the valence-band top, and states are counted down to −12 eV. A shell may have gaps between its marks, so its centre is a mean and needn't be a level. Weight in a distant band can pull a mark far out, and the centre too.", "The shares of the highest filled and the lowest empty state are means over any states that are degenerate with them. Those within 0.3 eV can differ, since a flatter band nearby can outweigh that state.", "The rest of the states lies in shells that aren't named, such as most elements' outer s, or in no orbital, as between the atoms. Most metals' empty p shells aren't projected on, so their neighbours' counts and shares take in part of that weight.", "The d shell of Y is wide enough to take in part of the neighbours' states, so its weight in the filled states can be too high.", "The remaining notes are on the crystal's structure and ground state.", "The gap in r²SCAN is typically 20 to 30% too narrow, by our tests."], "values": {"filled_shells": {"Y 4d": {"electrons_per_atom": 1.1, "centre_eV": -4.02, "lower_mark_eV": -8.3, "upper_mark_eV": -0.7}, "S 3p": {"electrons_per_atom": 1.2, "centre_eV": -6.07, "lower_mark_eV": -6.6, "upper_mark_eV": -3.7}, "O 2p": {"electrons_per_atom": 4.9, "centre_eV": -2.67, "lower_mark_eV": -6.6, "upper_mark_eV": -0.3}}, "shares_within_0.3_eV_of_the_valence_band_top_percent": {"O 2p": 99, "the rest": 1}, "shares_within_0.3_eV_of_the_conduction_band_bottom_percent": {"Y 4d": 80, "S 3p": 8, "O 2p": 6, "the rest": 7}, "shares_of_the_highest_filled_state_percent": {"O 2p": 99, "the rest": 1}, "shares_of_the_lowest_empty_state_percent": {"Y 4d": 80, "S 3p": 9, "O 2p": 5, "the rest": 7}}, "structure": {"cell": {"a": 9.215, "c": 23.733}, "sites": [["Y", "12c", 0, 0, 0.1433], ["S", "18e", 0.2844, 0, 0.25], ["O", "36f", 0.0278, 0.207, 0.2], ["O", "36f", 0.0308, 0.2158, 0.908]], "relaxed_in": "r²SCAN", "starting_structure": "a calculated one from the Materials Cloud three-dimensional crystals database, as copied in the data set Massive Atomic Diversity"}, "ground_state": {"method": "r²SCAN", "program": "our DFT code", "energy_above_hull_meV_per_atom": 0, "magnetic_order": "none"}, "run_times": {"this_property": ["Our DFT code, r²SCAN single point with density of states (34 atoms, 4×4×4 k-mesh, 8×8×8 k-mesh for the density of states): 55 s on 16 vCPUs (AMD EPYC)."]}}